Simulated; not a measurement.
{"formula": "Cu3AsO4", "space_group": "I-42m", "property": "vacancy", "of": {"defect": "Cu vacancy", "charge": 0}, "method": {"name": "r²SCAN supercell, relaxed in a fixed cell", "program": "dft", "known_error": "In 25 pure metals the vacancy's energy was 0.3 eV from the measured one on average and up to 1.1 eV off; no alloy or metallic compound was checked, and of magnetic compounds only two oxides, whose O vacancies were 0.3 and 0.9 eV too high."}, "notes": ["An element's sites are numbered in the order in which the structure lists them.", "The remaining notes are on the crystal's structure and ground state.", "r²SCAN binds monovalent Cu in oxides too weakly against divalent Cu and the metal, by about 0.1 eV for each Cu atom in our test against measurement. So it makes Cu₂O unstable against CuO and Cu, though the real one is stable.", "r²SCAN puts Cu's and Ag's filled d levels too high, so such a compound's gap is typically 0.8 to 1.5 eV too narrow, and can close."], "structure": {"cell": {"a": 4.576, "c": 9.147}, "sites": [["Cu", "2a", 0, 0, 0], ["Cu", "4d", 0, 0.5, 0.25], ["As", "2b", 0, 0, 0.5], ["O", "8i", 0.2169, 0.2169, 0.3911]], "relaxed_in": "r²SCAN", "starting_structure": "a calculated one from the Open Quantum Materials Database"}, "values": {"formation_energy_with_its_atom_put_in_its_element_eV": null, "element_as": null, "change_of_net_moment_muB": null}, "ground_state": {"method": "r²SCAN", "program": "dft", "energy_above_hull_meV_per_atom": 157, "magnetic_order": "none"}, "notes_on_the_results": {"notes": ["Its energy isn't settled. Of the 41 atoms over 5.0 Å away, it moves 4 by more than the 0.5 Å that is allowed. The largest such move is Cu's 0.83 Å, so the supercell may be too small for it, or the crystal unstable. The crystal itself has a lower form, into which the defect lets it relax. With the atom put back, the supercell of 80 atoms relaxes to 32 meV per atom under the crystal, or 2.53 eV in all. There Cu has moved furthest, by 0.79 Å, and to within 0.1 Å the space group is P1. It seems to shift the Fermi level of so small a supercell, which can make its energy far too high. In a supercell of 80 atoms that repeats every 10.2 Å, the calculation gave −0.74 eV for the vacancy on Cu2, against fcc Cu (space group Fm-3m). The vacancy is set against the supercell relaxed without it, which lies 2.53 eV under the undistorted crystal. The cell's net moment changed by 0.76 μB. A lone vacancy's energy in this crystal may be very different, so nothing here counts as a value. A learned potential (PET-OMat) finds the crystal itself ready to distort, as DFT does, so DFT started from the undistorted crystal. Other minima weren't looked for, and one may be lower."]}, "run_times": {"this_property": ["The learned potential PET-OMat, relaxations of a supercell with a vacancy (79 atoms, 2 defect positions): 2.6 min on 16 vCPUs (Intel Xeon).", "r²SCAN relaxation in a fixed cell, 4 runs (18 k-points): from 2.7 min (80 atoms, 9 steps) to 4.0 min (79 atoms, spin-polarised, 4 steps) on 16 vCPUs, summing to 14 min.", "r²SCAN relaxation in a fixed cell (79 atoms, 18 k-points, 12 steps): 10 s on one H100 GPU.", "r²SCAN single point, 5 runs: from 1.9 min (79 atoms, 18 k-points, spin-polarised) to 16 min (79 atoms, 150 k-points, spin-polarised) on 16 vCPUs (AMD EPYC), summing to 39 min.", "r²SCAN single point, 3 runs: from 27 s (8 atoms, 180 k-points) to 8.7 min (79 atoms, 18 k-points, spin-polarised) on 4 vCPUs (Intel Xeon), summing to 12 min.", "r²SCAN single point (79 atoms, 18 k-points, spin-polarised): 7 s on one H100 GPU.", "Together these used 16 vCPU-hours and 17 s of an H100.", "Its runs, timed or not, include those on the perfect crystal, but not any shared ones behind its element's energy."]}}